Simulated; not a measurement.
{"formula": "Os2NBr8", "space_group": "C2/m", "property": "relaxed structure and formation energy", "method": {"name": "r²SCAN+rVV10", "program": "dft", "known_error": "On crystals of molecules or chains in our tests, it missed measured formation enthalpies by 0.07 eV per atom and volumes by 3% on average. Its competing phases and elements may have used any of our builds. Put on one zero, their energies agreed within 0.13 meV per atom in nine of ten, but about one magnetic run in fifty ended in another state."}, "notes": ["The values with spin–orbit coupling rest on a further run, with no atom moved and the spins started along c. All the others leave it out.", "The hull is built from a list of measured and predicted phases of these elements, in the same method. Most of those were relaxed by a learned potential and then loosely by DFT, which in a few left the potential's cell as it was.", "In our tests the cohesive energies of 22 transition metals missed by 0.4 eV per atom on average, and a compound carries its elements' errors in proportion.", "A label such as Br1 counts that element's sites, in the structure's order.", "The formation energy is relative to hcp Os, N₂ molecules and solid Br₂.", "Its gap is called direct or indirect in the zone of the magnetic cell, which is twice as large as the crystal's primitive cell and folds its bands.", "r²SCAN+rVV10 can choose the wrong magnetic order, or give one to a crystal that really has none."], "caution": "Some of these results are doubtful; see the notes after them.", "structure": {"cell": {"a": 9.581, "b": 11.406, "c": 6.894, "beta": 120.86}, "sites": [["Os", "4i", 0.0791, 0, 0.8214], ["N", "2a", 0, 0, 0], ["Br", "4i", 0.2, 0, 0.5515], ["Br", "4i", 0.3603, 0, 0.1297], ["Br", "8j", 0.0591, 0.2129, 0.7845]], "relaxed_in": "r²SCAN+rVV10", "before_relaxation": {"source": "a calculated one from the Alexandria database", "space_group": "C2/m", "cell": {"a": 10.543, "b": 11.545, "c": 6.979, "beta": 122.54}, "sites": [["Os", "4i", 0.0781, 0, 0.8299], ["N", "2a", 0, 0, 0], ["Br", "4i", 0.1827, 0, 0.5552], ["Br", "4i", 0.342, 0, 0.1423], ["Br", "8j", 0.0644, 0.2122, 0.79]]}}, "values": {"formation_energy_eV_per_atom": -0.181, "energy_above_hull_meV_per_atom": 23, "cohesive_energy_eV_per_atom": 3.26, "band_gap_eV": 0.2, "gap_is_direct": false, "least_direct_gap_eV": 0.31, "density_g_per_cm3": 5.31, "volume_Å3_per_atom": 29.4, "magnetic_order": "antiferromagnetic", "kind_of_order_is_decided_in_this_method": true, "net_moment_μB_per_formula_unit": 0.0, "formation_energy_with_spin_orbit_eV_per_atom": -0.182, "band_gap_with_spin_orbit_eV": 0.16, "dimensions_of_bonding": 1, "is_polar": false, "nearest_neighbours_Å": {"Os–N": 1.75, "Os–Br": 2.43}, "neighbours": {"Os": "1 N at 1.75 Å and 5 Br at 2.43 to 2.65 Å [OsNBr₅ octahedron, uneven bonds, angles 84 to 96°]", "N": "2 Os at 1.75 Å (180° apart)", "Br1": "2 Os at 2.59 and 2.65 Å (96° apart)", "Br2": "1 Os at 2.43 Å", "Br3": "1 Os at 2.44 Å"}, "shortest_distances_of_other_pairs_Å": {"Os–Os": 3.49}, "lowest_mixture_of_other_formulas": [{"formula": "OsBr5", "space_group": "P-1", "share_of_atoms": 0.545, "formation_energy_eV_per_atom": -0.213, "structure_is_from": "OQMD"}, {"formula": "OsBr4", "space_group": "Cmmm", "share_of_atoms": 0.227, "formation_energy_eV_per_atom": -0.218, "structure_is_by_analogy": true}, {"formula": "OsN2Br2", "space_group": "Immm", "share_of_atoms": 0.227, "formation_energy_eV_per_atom": -0.169, "structure_is_from": "our own calculations"}], "energy_above_that_mixture_meV_per_atom": 23}, "notes_on_the_results": {"notes": ["DFT reaches this structure both by itself and after a learned potential has taken the relaxation's first steps. No distortion of lower symmetry was looked for, except any that an order of spins or orbitals brings, so the crystal may be unstable against one.", "Through its 1 N and 5 Br, Os shares an edge with 1 Os, and a corner with 1 Os (Os–N–Os 180°).", "The strongest bonds, judged by their lengths, form chains, and the shortest contact between those is Br–Br at 3.35 Å.", "Another structure of this formula, one built by analogy with a form of W₂NCl₈, in space group P-1, lies 22 meV per atom below the crystal. That structure has a formation energy of −0.203 eV per atom and 26.7 Å³ per atom, and is listed with 11 atoms in its primitive cell. On its own mesh of k-points, that structure's gap is 0.2 eV in r²SCAN+rVV10 (a full calculation may find another magnetic order, and a gap that differs by about 1 eV).", "Spin–orbit coupling changes the gap by at most a third, and on average narrows the direct gaps by under a third of the least one, so the bands are taken not to be inverted by it.", "In r²SCAN+rVV10, a gap as narrow as this crystal's is often half the real one, or less."]}, "run_times": {"relaxation_and_ground_state": ["The learned potential PET-MAD, first guess at the structure, which DFT may not use (11 atoms): 15 s on 4 vCPUs (AMD EPYC).", "r²SCAN+rVV10 single point, 6 runs (11 atoms): from 8 s (96 k-points, light settings) to 38 s (36 k-points, spin-polarised) on 4 vCPUs (Intel Xeon), summing to 1.8 min.", "r²SCAN+rVV10 single point, 18 runs (spin-polarised, light settings): from 6 s (11 atoms, 80 k-points) to 25 s (22 atoms, 45 k-points) on 16 vCPUs, summing to 4.3 min.", "r²SCAN+rVV10 relaxation, 9 runs: from 6 s (11 atoms, 45 k-points, 7 steps) to 48 s (11 atoms, 120 k-points, spin-polarised, 10 steps) on 16 vCPUs, summing to 3.5 min.", "r²SCAN+rVV10 single point with band energies, 4 runs (22 atoms, spin-polarised): from 13 s (60 k-points, bands at 15 k-points) to 95 s (60 k-points, bands at 86 k-points) on 16 vCPUs, summing to 3.1 min.", "r²SCAN+rVV10+SOC single point with band energies, 2 runs (22 atoms, 18 k-points): 26 s (with a search for the band edges over many further k-points) and 33 s (bands at 14 k-points) on 16 vCPUs (AMD EPYC).", "Together these used 3.3 vCPU-hours."]}}